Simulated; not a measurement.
{"step": "Sc(MeCp)3* → Sc(cyclo[C(CH2)CHCHCHCH])(MeCp)2* + H*", "covered_by": "C2H5*, 7 in the cell, or 3.4 a nm²", "abbreviations": {"MeCp": "methylcyclopentadienyl, C6H7"}, "face": "Al₃Sc(111)", "about": "Part of a network of reactions for the thermal atomic layer deposition of Al3Sc on itself. The slab was cut from the crystal at rev-vdW-DF2's lattice (a = 4.094 Å), and is 7.3 Å thick, with its lowest 50% of atoms held and Al and Sc outermost. In rev-vdW-DF2 it had the lowest surface energy of 9 endings of 5 low-index faces that aren't polar, each in its smallest cell, at chemical potentials midway between those of the film's equilibria with its two neighbouring solids. In rev-vdW-DF2's tests of this slab with Cl, CO and an adatom, a finer k-mesh than the energies' moved an energy of adsorption by up to 0.03 eV (2.3%), a wider cell (where the site was the same) by 0.04 eV (2.8%), and more held layers by 0.11 eV (7.6%), where the percentages are of those energies' mean size.", "method": "Plane-wave PAW DFT in our DFT code. rev-vdW-DF2 made the structures and vibrations, from starts that learned potentials proposed, and r²SCAN+rVV10, optB88-vdW and RPBE are single points on those structures. optB88-vdW is close kin to rev-vdW-DF2, so their agreement shows little. RPBE has no dispersion, so it binds large fragments too weakly, to the slab and to each other. A star marks what is adsorbed. Energies are electronic, with no zero-point energy unless they say so. PET-MAD ran with D3 dispersion. The slab is Al84Sc28, with its lowest 56 atoms held, in a cell of 2.03 nm² by 30 Å, with a dipole correction. Its k-mesh is 2×2 shifted for structures and 2×2 shifted for energies, which are extrapolated from a Gaussian smearing of 0.2 eV. Each energy had a search for lower electronic states. rev-vdW-DF2's also tested for a magnet, and the other methods have spin only where it found one. In a bond or a structure the slab's atoms are marked (s) and the layer's (l), and z is from the slab's highest atom under the layer alone. Atoms count as bonded within 1.22 times the sum of their covalent radii plus 0.1 Å, and hollows of different stacking aren't told apart. Wavenumbers are with the slab held still, so by the reduced mass the stretch of a bond to one of its atoms is too low, by up to about half where that atom is much the lighter. The layer is held still too, so the stretch of a heavy atom's bond to one of its light atoms can be several times too low. The layer's copies are spectators, and whatever the equation names is added to them. Every structure has that same count, which stay whole on the slab but are arranged anew, and its energy is taken against the layer alone, as its own search arranged it, which needn't be the lowest way. What is added can squeeze the spectators into the rest of a small cell, which can cost more than on a wide face at this coverage. Only a metal atom that is added, bare or in a complex, may bond to spectators, and not if one of its ligands is their like. Any other bond to one counts as another species, and so as another step. Whether such a layer would form, or last at a process's temperature, isn't tested here. Each reactant and product is at its lowest found, in a cell of its own with the whole layer. But Sc(MeCp)3* was sought by landing the free molecule, so a lower form may lie behind a barrier. A path may pass through such a form, and the values still count from the given one.", "the_layer_alone_in_rev-vdW-DF2": {"copies_by_their_bonds": {"C to 1 Al and 1 Sc; H to 1 Sc": 4, "C to 1 Al and 1 Sc; C to 1 Sc": 3}}, "search": "The learned potential PET-MAD began 18 scans and 40 guesses with the bonds half made, tried tops in 64 further arrangements of the spectators, and refined the lowest. DFT tried 3 of its lowest paths, and a lower one may exist. Moves between sites, of the spectators too, are taken to be faster than the step.", "known_errors": ["Against 15 barriers of small molecules on Ru, Rh, Ir and NiAl, derived from measurements (three are those of functionals that match molecular beams, one of them RPBE), the mean absolute error was 0.41 eV (46% of the mean size) in rev-vdW-DF2, 0.50 (55%) in r²SCAN+rVV10, 0.35 (39%) in optB88-vdW and 0.16 (18%) in RPBE. On average rev-vdW-DF2 put the 7 from the gas 0.56 eV (77%) too low, the 5 splittings on the surface 0.29 eV (31%) too low and the 3 recombinations 0.28 eV (22%) too high. In rev-vdW-DF2, 29 differences between them of over 0.2 eV (0.87 on average) were 58% off, and 86% had the right sign. So rev-vdW-DF2 missed our pass mark (0.2 eV and 25%, with differences under 50% off and 85% right in sign). RPBE met it. Trends between faces are barely tested. No measured case had a halogen, a precursor or a large ligand, or was on Mo or a silicide.", "In all 26 whole reactions that were checked against tabulated enthalpies (of metal halides, carbonyls and RuO₄), all four methods put the way from the gaseous precursor to the film too far uphill, by a mean 1.6 to 1.9 eV a molecule (47% to 57% of the mean size). Their spread doesn't show this error, and how it's shared among the steps is unknown.", "That check is of clean faces. Among spectators only two values were checked, water's binding among O on Ru and CO's barrier to burning among O on Rh (with 0.44 of a layer, against the measured 0.5), and the mean absolute error was 0.18 eV (20% of the mean size) in rev-vdW-DF2, 0.33 (37%) in r²SCAN+rVV10, 0.18 (21%) in optB88-vdW and 0.27 (30%) in RPBE. These are too few for a pass.", "A lower arrangement may exist. A fragment that is no step's reactant has seldom had such a start.", "Of 161 random states and tops on covered faces, a search twice as long from another seed found one lower by over 0.1 eV for 29 (18%), by 1.12 eV at most, and only a higher one for 25. It found one for 1 of the 2 that had none.", "In 14 random cases with no spin in the narrower cells, VASP's r²SCAN+rVV10 gave the saddles' heights over their two ends within 0.008 eV of this program's on average (1.0% of their mean size), and 0.04 eV at worst."], "outcome": "The top is a saddle that was converged on DFT's forces, with a negative curvature along its mode. DFT relaxations from its two sides gave the structures before and after it. Those could stop at 0.05 eV/Å, so either may be a shelf and no true minimum.", "top_above_the_reactants_eV": {"covered": {"rev-vdW-DF2": 1.02, "r²SCAN+rVV10": 1.09, "optB88-vdW": 1.05, "RPBE": 1.39, "range": "0.37 eV, 33% of their mean size (0.07 eV without RPBE)"}, "clean": {"rev-vdW-DF2": 1.21, "r²SCAN+rVV10": 1.26, "optB88-vdW": 1.23, "RPBE": 1.27}}, "top_above_the_free_molecule_eV": {"covered": {"rev-vdW-DF2": 0.27, "r²SCAN+rVV10": 0.42, "optB88-vdW": -0.01, "RPBE": 2.88, "range": "2.89 eV, 323% of their mean size (0.43 eV without RPBE)", "signs": "too near zero to tell"}, "clean": {"rev-vdW-DF2": -0.42, "r²SCAN+rVV10": -0.38, "optB88-vdW": -0.48, "RPBE": 1.13}}, "rise_of_the_top_from_the_clean_face_eV": {"rev-vdW-DF2": 0.69, "r²SCAN+rVV10": 0.8, "optB88-vdW": 0.46, "RPBE": 1.74, "range": "1.28 eV, 139% of their mean size (0.34 eV without RPBE)", "signs": "agree"}, "rates": {"about": "By transition-state theory, at kT/h over the highest in free energy of the top and the two sides, with no tunnelling, diffusion or count of equivalent paths. Where two fragments meet, a constant is per site, and is to be multiplied by both coverages. The adsorbate's atoms vibrate harmonically on a rigid slab, with imaginary modes and those under 50 cm⁻¹ raised to that, which understates the entropy of what is loosely bound. They leave out the layer's own vibrations and the entropy of its arrangements. The products apart have no energy here, so no rise to them is counted.", "°C": [200, 300, 400], "forward": {"rev-vdW-DF2_zero_point_change_to_the_top_eV": -0.18, "rev-vdW-DF2_prefactor_over_the_top_at_300_°C_per_s": "8.3e+11", "log10_rate_constant_per_s": {"rev-vdW-DF2": [2.9, 4.5, 5.7], "r²SCAN+rVV10": [2.2, 3.9, 5.1], "optB88-vdW": [2.6, 4.3, 5.5], "RPBE": [-1.0, 1.3, 2.9], "range": [3.9, 3.2, 2.8], "range_without_RPBE": [0.7, 0.6, 0.6]}}, "from_the_gas": {"about": "Of an ideal gas that is trapped at every collision, and then either leaves or takes this step, on 15 sites a nm². It assumes a free way to where the path begins, which may be a ready hole in the layer, so the real chance may be orders of magnitude lower.", "collisions_per_site_and_s_at_10_Pa": [4800.0, 4400.0, 4000.0], "log10_chance_per_collision_if_the_way_in_is_free": {"rev-vdW-DF2": [-8.6, -8.3, -8.1], "r²SCAN+rVV10": [-10.3, -9.7, -9.2], "optB88-vdW": [-5.7, -5.9, -6.0], "RPBE": [-36.4, -31.3, -27.6], "range": [30.7, 25.4, 21.6], "range_without_RPBE": [4.6, 3.8, 3.2]}}}, "in_rev-vdW-DF2": {"apart": {"Sc(MeCp)3*": "C to 1 Sc (×5)"}, "along_the_path": {"before": {"eV_against_the_top_on_the_structures_mesh": -0.93, "parting_C2–H4_Å": 1.11, "bonded": "C to 1 Sc (×5)"}, "top": {"eV_against_the_top_on_the_structures_mesh": 0.0, "parting_C2–H4_Å": 1.69, "bonded": "C to 1 Sc (×6); H to 1 Sc (×2)"}, "after": {"eV_against_the_top_on_the_structures_mesh": -0.61, "parting_C2–H4_Å": 2.96, "bonded": "C to 1 Sc (×6); H to 2 Al and 1 Sc; H to 1 Sc"}}, "at_the_top": {"bonds_to_the_slab_Å": {"C2–Sc(s)": [2.63], "H4–Sc(s)": [1.96], "H5–Sc(s)": [2.25], "C19–Sc(s)": [2.6], "C20–Sc(s)": [2.55], "C22–Sc(s)": [2.52], "C24–Sc(s)": [2.55], "C26–Sc(s)": [2.56]}, "own_bonds_Å": {"Sc1–C6": 2.32, "C2–C6": 1.45, "Sc1–C7": 2.4, "C6–C7": 1.44, "Sc1–C9": 2.51, "C7–C9": 1.42, "Sc1–C11": 2.49, "C9–C11": 1.41, "Sc1–C13": 2.37, "C6–C13": 1.44, "C11–C13": 1.42, "C15–C19": 1.5, "C19–C20": 1.43, "C20–C22": 1.41, "Sc1–C24": 2.58, "C22–C24": 1.43, "C19–C26": 1.42, "C24–C26": 1.44, "Sc1–C32": 2.49, "C28–C32": 1.5, "Sc1–C33": 2.46, "C32–C33": 1.42, "Sc1–C35": 2.43, "C33–C35": 1.42, "Sc1–C37": 2.44, "C35–C37": 1.42, "Sc1–C39": 2.46, "C32–C39": 1.42, "C37–C39": 1.42}, "bader_charge_e": -1.04, "bader_charges_e": {"Sc1": 1.62, "C2": -0.21, "C6": -0.14, "C7": -0.17, "C9": -0.14, "C11": -0.15, "C13": -0.2, "C15": 0.03, "C19": -0.1, "C20": -0.15, "C22": -0.15, "C24": -0.3, "C26": -0.18, "C28": 0.04, "C32": -0.12, "C33": -0.15, "C35": -0.18, "C37": -0.15, "C39": -0.17}, "work_function_eV": {"the_layer_alone": 3.45, "with_it": 3.15}, "wavenumbers_cm-1": "1035i 34 41 51 56 70 79 82 94 105 118 130 136 151 154 158 182 226 236 248 255 268 312 323 330 332 340 370 377 444 477 591 594 599 605 612 620 624 624 695 725 735 751 757 759 767 776 788 815 828 831 833 836 842 858 860 920 922 925 928 958 963 1004 1013 1014 1017 1024 1031 1035 1039 1041 1050 1057 1066 1209 1219 1221 1224 1229 1239 1320 1331 1343 1349 1351 1359 1363 1376 1382 1393 1395 1399 1421 1430 1432 1441 1447 1460 1473 1479 2764 2922 2930 2942 2970 2980 3007 3026 3060 3065 3103 3112 3112 3118 3120 3132 3137 3142 3146 3158", "to_the_nearest_spectators_Å": ["H23–H(l) 1.98", "H16–H(l) 2.14", "H27–H(l) 2.21"], "structure_Å": "Sc1 0.00 0.00 4.41; C2 -0.28 -2.13 2.36; H3 -1.08 -2.77 2.76; H4 0.28 -3.21 1.18; H5 -0.69 -1.25 1.81; C6 0.80 -1.85 3.27; C7 0.83 -2.24 4.65; H8 0.17 -2.98 5.11; C9 1.82 -1.47 5.33; H10 2.07 -1.54 6.39; C11 2.42 -0.61 4.39; H12 3.22 0.11 4.59; C13 1.81 -0.84 3.13; H14 2.03 -0.31 2.20; C15 2.50 4.59 3.74; H16 2.21 5.65 3.84; H17 3.38 4.54 3.09; H18 2.81 4.24 4.74; C19 1.37 3.76 3.22; C20 -0.01 4.13 3.13; H21 -0.41 5.13 3.34; C22 -0.77 3.00 2.78; H23 -1.85 2.94 2.69; C24 0.13 1.89 2.66; H25 -0.14 0.93 2.19; C26 1.46 2.39 2.90; H27 2.38 1.81 2.85; C28 -2.95 -1.91 4.90; H29 -3.16 -1.89 3.82; H30 -3.93 -1.97 5.42; H31 -2.40 -2.83 5.13; C32 -2.20 -0.69 5.35; C33 -1.27 -0.63 6.42; H34 -0.94 -1.48 7.02; C35 -0.84 0.72 6.58; H36 -0.14 1.08 7.33; C37 -1.51 1.50 5.61; H38 -1.39 2.57 5.44; C39 -2.33 0.63 4.84; H40 -2.97 0.92 4.00; Sc(s) -0.42 -2.09 -0.27; Sc(s) 0.62 3.49 0.74; H(l) -3.38 4.11 2.21; H(l) 2.40 6.89 2.10; H(l) 4.42 2.34 2.20"}}, "notes": ["In RPBE the reactant lies above the free molecule at this structure, so barriers and rates from that state mean little there."], "doubts": ["The barrier to getting through the layer from the gas has no estimate here, and may be what limits this step.", "Some of these results are doubtful; see the notes after them."], "notes_on_the_results": {"doubts": ["Sc(MeCp)3*, with the layer, moves an atom of the slab by about 0.77 Å, so it doesn't simply lie on the face as that was cut.", "The top, with the layer, moves an atom of the slab by about 1.06 Å, so it doesn't simply lie on the face as that was cut."]}, "run_times": ["a search for a fragment's layers with the learned potential PET-MAD (287 atoms): 15,660 s on 16 vCPUs (Intel Xeon).", "anneals by molecular dynamics, and relaxations with a learned potential, and not DFT (161 atoms): 42 s on one shared H100.", "relaxations with a learned potential, and not DFT (161 atoms): 2 s on one shared H100.", "rev-vdW-DF2 relaxation of a slab in our DFT code, 5 runs (161 atoms): 114 to 1,343 s each on 16 vCPUs (AMD EPYC, Intel Xeon).", "rev-vdW-DF2 single point on a slab in our DFT code, with a search for lower electronic states, 4 runs (161 to 201 atoms): 54 to 582 s each on 16 vCPUs (AMD EPYC, Intel Xeon).", "a search for a fragment's poses with the learned potential PET-MAD (152 atoms): 3,182 s on 16 vCPUs (AMD EPYC).", "a search for a step's saddles with the learned potential PET-MAD, 2 runs (152 to 201 atoms): 1,801 to 2,480 s each on 16 vCPUs (AMD EPYC, Intel Xeon).", "a search for a fragment's poses among spectators with the learned potential PET-MAD (201 atoms): 1,431 s on 16 vCPUs (AMD EPYC).", "rev-vdW-DF2 search for a saddle and its ends in our DFT code, with the learned potential PET-MAD choosing the steps (201 atoms): 3,533 s on 16 vCPUs (Intel Xeon).", "r²SCAN+rVV10 single point on a slab in our DFT code, with a search for lower electronic states, 2 runs (161 to 201 atoms): 143 to 401 s each on 16 vCPUs (AMD EPYC, Intel Xeon).", "optB88-vdW single point on a slab in our DFT code, with a search for lower electronic states, 2 runs (161 to 201 atoms): 64 to 73 s each on 16 vCPUs (AMD EPYC).", "RPBE single point on a slab in our DFT code, with a search for lower electronic states, 2 runs (161 to 201 atoms): 40 to 43 s each on 16 vCPUs (AMD EPYC).", "rev-vdW-DF2 force constants of an adsorbate by finite differences in our DFT code, 7 runs (201 atoms): 985 to 2,467 s each on 16 vCPUs (AMD EPYC, Intel Xeon)."]}